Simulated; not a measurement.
{"title": "Co-reactant's ligand exchange, on α-cristobalite SiO₂(101) with 4.9 single silanols per nm²: first Si₂Cl₆ binds at O–H and loses Cl as HCl; and in this step Me₂NNH₂ replaces the grafted group's Cl with NHNMe₂, releasing HCl", "sort": "co-reactant's ligand exchange", "process": "Steps of this sort occur in a co-reactant's half-cycle of atomic layer deposition. These molecules and this surface are one of many combinations that were calculated for comparison, and need not be a working process.", "equation": "O–Si(SiCl₃)Cl₂* + Me₂NNH₂ → O–Si(SiCl₃)Cl(NHNMe₂)* + HCl", "notation": "A star marks what is bound to the surface. The atoms before a grafted atom count the surface's hydrogens that its ligands have taken, and it may be bonded to more. SiCl₃ is trichlorosilyl.", "surface": "α-cristobalite SiO₂(101) with 4.9 single silanols per nm², carrying the product of O–H* + Si₂Cl₆ → O–Si(SiCl₃)Cl₂* + HCl. Its Si atom is bonded to one O of the face's own", "molecules": ["Si₂Cl₆, hexachlorodisilane (HCDS)", "Me₂NNH₂, 1,1-dimethylhydrazine", "HCl, hydrogen chloride"], "series": [{"series": "on α-cristobalite SiO₂(101) with 4.9 single silanols per nm²: first a precursor of Si binds at O–H and loses Cl as HCl; and in this step Me₂NNH₂ replaces the grafted group's Cl with NHNMe₂, releasing HCl", "what_changes": "the rest of the precursor", "here": "Si₂Cl₆"}, {"series": "on α-cristobalite SiO₂(101) with 4.9 single silanols per nm²: first Si₂Cl₆ binds at O–H and loses Cl as HCl; and in this step HY replaces the grafted group's Cl with Y, releasing HCl", "what_changes": "the molecule HY", "here": "Me₂NNH₂"}], "method": {"slab": "The slab was cut from the bulk crystal, with two sheets of tetrahedra. Its lowest layers are held at the bulk's places, and their cut bonds are capped with H. Its top was annealed with the learned potential PET-MAD-S 1.6, and r²SCAN+rVV10 then chose among several forms. The cell has r²SCAN+rVV10's own lattice constants. For this record DFT relaxed all but the 40 held atoms of the slab's 118 (Si₃₄H₁₅O₆₄Cl₅), in a periodic cell of 12.86 by 12.86 Å at 99° (1.63 nm²) that is 25 Å high. Any DFT that went into making the slab beforehand, as for its lattice constants, was done in our DFT code, another plane-wave PAW code.", "dft": "Plane-wave PAW DFT in VASP 6.6.1, with a cutoff of 500 eV, the Γ point alone, Gaussian smearing of 0.01 eV and a dipole correction. Each gas is one molecule in a box, at the same cutoff. The PAW datasets are VASP's C_GW_new, Cl_h, H_GW, N_GW_new, O_GW_new and Si, whose projectors are applied in real space on slabs. Structures were converged on r²SCAN+rVV10's own forces, to 0.03 eV/Å unless a doubt says otherwise, by our optimiser, in which a learned potential only chooses the next point. Each energy is then a single point from a fresh start, with its total moment held at a whole number. Where a closed shell on a slab had orbitals that polarise easily, or a narrow gap, a start with opposed moments was tried too, and a triplet if that won, if the gap was narrow or, in r²SCAN+rVV10, if one atom had filled and empty levels close together. A molecule with a small gap was tried at other total moments. Other methods began from r²SCAN+rVV10's moments, and on a slab kept an open shell's total. The lowest state is given, and that search can miss a lower one. The values in HSE06-D3(BJ), rev-vdW-DF2 and RPBE are such single points on r²SCAN+rVV10's structures, and not those methods' own minima or saddles. RPBE has no dispersion term, so can put a state that dispersion binds, as it does a large adsorbed molecule, far too high. Short launches in RPBE start each run, seed its spins, and print the charges of r²SCAN+rVV10's orbitals, which they then hold still. Their energies and forces, of which VASP can warn, aren't used.", "search": "Paths were searched with the potential PET-MAD (PET-MAD-S 1.6, learned from r²SCAN without spin), with D3(BJ) added. From 5 choices of reacting atoms it relaxed 212 poses with the bonds half made, tried to climb from 35 of them to saddles, and drove the bonds from 20 other starts, and found 28 paths, repeats included. The choices were of these sorts: at the grafted Si, with the molecule's hydrogen going straight to the Cl; at the grafted Si, with the molecule's proton passed on by an OH bonded to one Si. A second learned potential made 166 further searches for saddles and relaxed 200 poses of the adsorbed gas. 7 of the lowest paths were then tried in DFT. The record gives one that runs downhill from the gas if there is one, and otherwise the lowest, preferring those without side reactions. A lower path, or another reaction altogether, may exist. Any barrier between the gas and the path's start wasn't searched for in DFT.", "clusters": "A value “on a cluster” is the slab's in HSE06-D3(BJ), plus the named method's less HSE06-D3(BJ)'s on C2H16Cl2N2O2Si3, which is cut from each structure around the reacting atoms, with H on its 7 cut bonds. A gas is its own cluster. Those runs are PySCF's, all-electron and scalar-relativistic (X2C), with density fitting and no counterpoise correction. The functionals are in x2c-TZVPPall with added diffuse functions, and the VV10 and rVV10 terms are evaluated on densities that were converged without them. CCSD(T) is on restricted Hartree–Fock orbitals in x2c-TZVPPall, with a frozen core, and without the empty natural orbitals that MP2 and HSE06 hardly fill. MP2 adds those orbitals and the step to x2c-QZVPPall with diffuse functions, without extrapolating. Whatever the cluster leaves out, such as most of a molecule's binding by dispersion, stays the hybrid's. In six other cases, ωB97M-V's values on a cluster lay a mean 0.07 eV (6%) from its values on the whole slab in our DFT code, mostly binding more, and 0.19 eV (25%) for one adsorption.", "zero_point_terms": "They are harmonic, from the vibrations of 20 atoms at and around the reacting bonds, with all the others held. Each is for r²SCAN+rVV10's own states, and needn't suit a method whose value is between others. DFT's are from central differences of 0.03 Å, which soften the turning of an X–H, so that a free H₂'s or HF's reads up to about 200i cm⁻¹. "}, "known_errors": ["This sort of step missed our check against measurements. Against 4 measured apparent activation energies, of silanes with silica's OH and of water with Al–CH₃, with zero-point terms added, r²SCAN+rVV10 was off by 0.27 eV on average (31% of their mean size), and too low in 2. On the same structures the error was 0.26 eV (30%) in HSE06-D3(BJ), 0.28 eV (33%) in rev-vdW-DF2, 0.48 eV (56%) in RPBE. Of 5 differences over 0.3 eV between those cases, r²SCAN+rVV10 had the right sign in 3, and was off by 0.45 eV (55%) on average. One reference was measured in supercritical CO₂, and one is our slope through two measured rates. No barrier of a metal precursor, or on a nitride, was checked. As a rough test of energies, one molecule's ligand exchanges in r²SCAN+rVV10 released this share of a whole cycle's measured heat, which includes the film's condensation: 72% for Al₂O₃. These checks, and any counts of repeated searches, are from calculations in our DFT code, another code. On our DFT code's structures for 81 cases, VASP's barriers and energies differed from that code's by a mean 0.016 eV in r²SCAN+rVV10 (1.4% of their mean size), by 0.009 eV or less in HSE06-D3(BJ) and RPBE (under 1%), and by 0.031 eV in rev-vdW-DF2 (3%). In the 38 quickest of 64 cases that were repeated whole, r²SCAN+rVV10's values differed by a median 0.013 eV (1%). But three of those searches ended with another path or site, and had values up to fourfold, or 1.5 eV, apart.", "In 97 random steps of this kind, searched with one potential, a second search with twice the tries found a path more than 0.1 eV lower, or one with no barrier, in 16, where barriers averaged 0.9 eV. Three slower ones hadn't ended, and neither search can find a mechanism that wasn't among its routes.", "In our DFT code, a finer k-mesh moved barriers and reaction energies by under 0.01 eV on average (under 1%), and by 0.17 eV at most.", "Energies are electronic ones, extrapolated to no smearing, with no zero-point, thermal or entropy terms and no spin–orbit coupling. They hold for this slab and coverage, and the slab's size wasn't varied for this case."], "doubts": ["Some of these results are doubtful; see the notes after them."], "reacting_bonds": {"site_and_mechanism": "at the grafted Si, with the molecule's proton passed on by an OH bonded to one Si", "bonds_to_form": ["Si112–N122", "H129–O98", "H102–Cl118"], "bonds_to_break": ["N122–H129", "O98–H102", "Si112–Cl118"]}, "outcome": "No saddle was found. The path rose to a shallow minimum 0.30 eV above its start. So as far as it was followed, the step needs only the rise to the products apart. The rest of the way to the gas wasn't calculated.", "values": [{"quantity": "rise with no saddle", "definition": "The energy of the products apart less that of the adsorbed complex. r²SCAN+rVV10 found no saddle on the way. The other methods didn't test for one.", "eV": {"r²SCAN+rVV10": 0.95, "CCSD(T) on a cluster": 0.81, "HSE06-D3(BJ)": 0.92, "rev-vdW-DF2": 0.88, "RPBE": 0.3, "ωB97M-V on a cluster": 0.84}, "agreement": "The slab's 3 methods with dispersion span 0.07 eV, or 7% of r²SCAN+rVV10's value.", "zero_point_term_to_add_eV": {"r²SCAN+rVV10": -0.17}}, {"quantity": "adsorption energy", "definition": "The energy of the adsorbed complex less that of the reactants apart. It's negative where the gas binds, before it reacts. Only places near the reacting sites were searched.", "eV": {"r²SCAN+rVV10": -0.99, "CCSD(T) on a cluster": -0.88, "HSE06-D3(BJ)": -0.93, "rev-vdW-DF2": -0.92, "RPBE": 0.03, "ωB97M-V on a cluster": -0.89}, "agreement": "The slab's 3 methods with dispersion agree on the sign, and span 0.07 eV, or 7% of r²SCAN+rVV10's value.", "zero_point_term_to_add_eV": {"r²SCAN+rVV10": 0.08}}, {"quantity": "reaction energy", "definition": "The energy of the products apart less that of the reactants apart. It's negative where the step releases energy. The surface after was relaxed from this path's end, and may not be in its lowest form.", "eV": {"r²SCAN+rVV10": -0.04, "CCSD(T) on a cluster": -0.07, "HSE06-D3(BJ)": -0.01, "rev-vdW-DF2": -0.04, "RPBE": 0.33, "ωB97M-V on a cluster": -0.04}, "agreement": "The slab's 3 methods with dispersion agree on the sign, and span 0.03 eV. RPBE, without dispersion, has the opposite sign to r²SCAN+rVV10.", "zero_point_term_to_add_eV": {"r²SCAN+rVV10": -0.09}}, {"quantity": "reaction energy to the lowest product found", "definition": "The same equation's energy, to the lowest product of a separate search over sites and conformers, which a learned potential proposed and DFT relaxed. No path to that product was calculated. This case's series take this value. Its route or site, before it relaxed: at the grafted Si, with the molecule's hydrogen going straight to the Cl. In it Si112 is bonded to O105, N122, Cl117 and Si114; N122 is bonded to H130, N120 and Si112.", "eV": {"r²SCAN+rVV10": -0.14, "HSE06-D3(BJ)": -0.13, "rev-vdW-DF2": -0.15, "RPBE": 0.32}, "agreement": "The slab's 3 methods with dispersion agree on the sign, and span 0.02 eV, or 14% of r²SCAN+rVV10's value. RPBE, without dispersion, has the opposite sign to r²SCAN+rVV10."}, {"quantity": "reaction energy before anything leaves", "definition": "The energy of the path's end less that of the reactants apart.", "eV": {"r²SCAN+rVV10": -0.5, "CCSD(T) on a cluster": -0.37, "HSE06-D3(BJ)": -0.45, "rev-vdW-DF2": -0.45, "RPBE": 0.29, "ωB97M-V on a cluster": -0.37}, "agreement": "The slab's 3 methods with dispersion agree on the sign, and span 0.05 eV, or 10% of r²SCAN+rVV10's value. RPBE, without dispersion, has the opposite sign to r²SCAN+rVV10.", "zero_point_term_to_add_eV": {"r²SCAN+rVV10": -0.05}}, {"quantity": "desorption energy of what leaves", "definition": "The energy of the products apart less that of the path's end. It includes the surface's relaxation afterwards, and no barrier to it was searched for.", "eV": {"r²SCAN+rVV10": 0.46, "CCSD(T) on a cluster": 0.3, "HSE06-D3(BJ)": 0.44, "rev-vdW-DF2": 0.41, "RPBE": 0.04, "ωB97M-V on a cluster": 0.33}, "agreement": "The slab's 3 methods with dispersion agree on the sign, and span 0.05 eV, or 11% of r²SCAN+rVV10's value. RPBE, without dispersion, has the same sign as r²SCAN+rVV10.", "zero_point_term_to_add_eV": {"r²SCAN+rVV10": -0.04}}], "notes": ["HSE06-D3(BJ)'s exact exchange is on VASP's coarser grid (PRECFOCK = Fast). "], "states": {"about": "All of these are r²SCAN+rVV10's, unless a key names another method. An atom's number is its place in the cell, and a bonded neighbour is any atom within about 1.3 times the sum of the covalent radii, which at a saddle can be a mere contact. Energies count from the surface before the step, with any arriving gas far away. Stiff vibrations are the harmonic ones above 1300 cm⁻¹, of the atoms around the reacting bonds alone. A slab's gap and edges are those of the whole thin slab at its k-points, surface states and underside included, so they aren't the material's own. Where a molecule has no bound empty level, its LUMO is a state of its box. The dipole is the whole cell's, and is positive where its positive end is on top. Bader's charges are from VASP's smooth valence density, in basins that critic2 found, and in tests lay up to 0.23 e from those of our DFT code (about 6% of Si's, and 10% of H's). Bader's charges are left out where their basins were doubtful, and on a slab with covalent bonds between like atoms, where their signs can mislead. Hirshfeld's are on another scale, and are usually several times smaller. ", "in_order": [{"state": "the surface before the step", "is": "a minimum", "lengths_Å": {"H102–Cl118": 2.85, "O98–H102": 0.96, "Si112–Cl118": 2.05}, "stiff_vibrations_per_cm": [3811], "bonded_neighbours_Å": {"O98": "H102 0.96, Si74 1.63", "H102": "O98 0.96", "Si112": "O105 1.61, Cl117 2.03, Cl118 2.05, Si114 2.34", "Cl118": "Si112 2.05"}, "hirshfeld_charges_e": {"O98": -0.29, "H102": 0.16, "Si112": 0.33, "Cl118": -0.08}, "gap_eV": {"r²SCAN+rVV10": 6.02, "HSE06-D3(BJ)": 6.8}, "band_edges_from_the_vacuum_eV": {"r²SCAN+rVV10": {"highest_filled": -7.78, "lowest_empty": -1.76}, "HSE06-D3(BJ)": {"highest_filled": -8.32, "lowest_empty": -1.52}}, "dipole_e_Å": -0.11}, {"state": "the arriving gas", "is": "a molecule of C₂H₈N₂", "lengths_Å": {"N122–H129": 1.03}, "bonded_neighbours_Å": {"N122": "H130 1.01, H129 1.03, N120 1.43", "H129": "N122 1.03"}, "bader_charges_e": {"N122": -0.8, "H129": 0.36}, "hirshfeld_charges_e": {"N122": -0.19, "H129": 0.09}, "homo_lumo_gap_eV": {"r²SCAN+rVV10": 5.07, "HSE06-D3(BJ)": 5.54}}, {"state": "the adsorbed complex", "is": "a minimum off the path, the lowest that was found with the gas whole, which may lie at another site", "energy_eV": -0.99, "lengths_Å": {"N122–H129": 1.02, "N122–H102": 1.66, "N122–O98": 2.67}, "bonded_neighbours_Å": {"O98": "H102 1.02, Si74 1.61", "H102": "O98 1.02", "N122": "H129 1.02, H130 1.03, N120 1.43", "H129": "N122 1.02"}, "bader_charges_e": {"O98": -1.51, "H102": 0.65, "N122": -0.87, "H129": 0.47, "sum over the atoms from the gas": 0.08}, "hirshfeld_charges_e": {"O98": -0.32, "H102": 0.09, "N122": -0.12, "H129": 0.09}, "gap_eV": {"r²SCAN+rVV10": 4.07, "HSE06-D3(BJ)": 5.05}, "dipole_e_Å": 0.12}, {"state": "the path's start", "is": "a minimum", "energy_eV": -0.8, "lengths_Å": {"Si112–N122": 1.82, "H129–O98": 1.65, "H102–Cl118": 1.91, "N122–H129": 1.06, "O98–H102": 1.02, "Si112–Cl118": 5.45}}, {"state": "the path's end", "is": "a minimum", "energy_eV": -0.5, "lengths_Å": {"Si112–N122": 1.74, "H129–O98": 1.02, "H102–Cl118": 1.4, "N122–H129": 1.7, "O98–H102": 1.44, "Si112–Cl118": 5.47}, "bonded_neighbours_Å": {"O98": "H129 1.02, Si74 1.64", "H102": "Cl118 1.40", "Si112": "O105 1.61, N122 1.74, Cl117 2.06, Si114 2.32", "Cl118": "H102 1.40", "N122": "H130 1.03, N120 1.45, Si112 1.74", "H129": "O98 1.02"}, "bader_charges_e": {"O98": -1.47, "H102": 0.49, "Si112": 2.42, "Cl118": -0.53, "N122": -1.22, "H129": 0.67}, "hirshfeld_charges_e": {"O98": -0.23, "H102": 0.08, "Si112": 0.37, "Cl118": -0.1, "N122": -0.16, "H129": 0.11}, "gap_eV": {"r²SCAN+rVV10": 4.81, "HSE06-D3(BJ)": 5.74}, "dipole_e_Å": -0.12}, {"state": "the surface after the step", "is": "a minimum", "lengths_Å": {"Si112–N122": 1.72, "H129–O98": 0.99, "N122–H129": 1.87}, "bonded_neighbours_Å": {"O98": "H129 0.99, Si74 1.62", "Si112": "O105 1.61, N122 1.72, Cl117 2.05, Si114 2.34", "N122": "H130 1.03, N120 1.44, Si112 1.72", "H129": "O98 0.99"}, "bader_charges_e": {"O98": -1.49, "Si112": 2.54, "N122": -1.23, "H129": 0.65}, "hirshfeld_charges_e": {"O98": -0.31, "Si112": 0.37, "N122": -0.17, "H129": 0.1}, "gap_eV": {"r²SCAN+rVV10": 4.75, "HSE06-D3(BJ)": 5.71}, "band_edges_from_the_vacuum_eV": {"r²SCAN+rVV10": {"highest_filled": -6.23, "lowest_empty": -1.48}, "HSE06-D3(BJ)": {"highest_filled": -6.96, "lowest_empty": -1.25}}, "dipole_e_Å": 0.09}, {"state": "the leaving gas", "is": "a molecule of HCl", "lengths_Å": {"H102–Cl118": 1.28}, "stiff_vibrations_per_cm": [2971], "bonded_neighbours_Å": {"H102": "Cl118 1.28", "Cl118": "H102 1.28"}, "bader_charges_e": {"H102": 0.29, "Cl118": -0.29}, "hirshfeld_charges_e": {"H102": 0.11, "Cl118": -0.11}, "homo_lumo_gap_eV": {"r²SCAN+rVV10": 7.8, "HSE06-D3(BJ)": 8.31}}]}, "structures": {"about": "Positions in Å of the reacting groups and the atoms that hold them, with the vacuum along +z. The slab is periodic in its plane, so two bonded atoms may be printed a cell apart. The minima and saddles are r²SCAN+rVV10's.", "the path's start": "Si74 1.19 10.57 12.39; O98 1.40 11.05 13.92; H102 0.73 11.65 14.40; O105 4.96 11.67 14.24; Si112 4.72 11.00 15.67; Si114 4.34 12.58 17.34; Cl117 6.28 9.84 16.24; Cl118 -0.46 12.70 15.47; C119 1.60 9.90 16.94; N120 2.89 9.28 16.62; C121 2.76 7.83 16.47; N122 3.36 9.83 15.34; H123 1.33 9.59 17.95; H124 0.81 9.62 16.24; H125 1.69 10.99 16.93; H126 2.05 7.55 15.68; H127 3.73 7.39 16.26; H128 2.40 7.43 17.42; H129 2.57 10.28 14.79; H130 3.77 9.08 14.75", "the path's end": "Si74 1.21 10.56 12.41; O98 1.32 11.11 13.95; H102 0.30 11.79 14.71; O105 4.91 11.63 14.21; Si112 4.64 10.95 15.64; Si114 4.26 12.54 17.30; Cl117 6.35 9.95 16.19; Cl118 -0.62 12.46 15.53; C119 1.41 9.53 16.90; N120 2.86 9.46 16.77; C121 3.34 8.10 16.99; N122 3.25 9.92 15.45; H123 1.14 9.20 17.91; H124 0.90 8.89 16.16; H125 1.08 10.56 16.78; H126 2.91 7.40 16.26; H127 4.43 8.07 16.91; H128 3.06 7.79 17.99; H129 2.03 10.70 14.56; H130 3.38 9.13 14.80"}, "notes_on_the_results": {"doubts": ["The path's start is a minimum at -0.80 eV in r²SCAN+rVV10, in which Si112–Cl118 parted already. No saddle was located for that, and the path covers only the way on from there."]}, "run_times": ["search for the lowest product with the learned potential PET-MAD and D3(BJ), 2 runs (120 to 130 atoms): 448 to 562 s each on 16 vCPUs (AMD EPYC).", "first guesses at the step's saddles with the learned potential PET-MAD and D3(BJ), 2 runs (120 to 130 atoms): 309 to 716 s each on 16 vCPUs (AMD EPYC).", "relaxations with a learned potential, and not DFT, 3 runs (118 to 130 atoms): 37 to 100 s each on one shared H100.", "checks of the proposed structures with the learned potential PET-MAD and D3(BJ), 3 runs (120 to 130 atoms): 36 to 257 s each on 8 vCPUs (AMD EPYC, Intel Xeon).", "search for the step's paths with the learned potential PET-MAD and D3(BJ) (130 atoms): 11,764 s on 16 vCPUs (AMD EPYC).", "searches for saddles and their ends with a learned potential, and not DFT, 3 runs (130 atoms): 12 to 390 s each on one shared H100.", "single points of a molecule or a capped cluster in HSE06-D3(BJ), ωB97M-V, r²SCAN+rVV10, in a triple-zeta basis, in PySCF, 4 runs (2 to 25 atoms): 6 to 305 s each on 8 vCPUs (AMD EPYC, Intel Xeon).", "CCSD(T) of a molecule or a capped cluster in a triple-zeta basis, with MP2 in a quadruple-zeta one, in PySCF, 2 runs (15 to 25 atoms): 199 to 1,771 s each on 16 vCPUs (AMD EPYC, Intel Xeon).", "CCSD(T) of a molecule or a capped cluster in a triple-zeta basis, with MP2 in a quadruple-zeta one, in PySCF, 2 runs (2 to 12 atoms): 7 to 41 s each on 8 vCPUs (AMD EPYC).", "single points of a molecule or a capped cluster in HSE06-D3(BJ), ωB97M-V, r²SCAN+rVV10, in a triple-zeta basis, in PySCF, 2 runs (27 atoms): 225 to 234 s each on 16 vCPUs (AMD EPYC, Intel Xeon).", "CCSD(T) of a molecule or a capped cluster in a triple-zeta basis, with MP2 in a quadruple-zeta one, in PySCF, in which at least one calculation stopped for want of memory, 2 runs (27 atoms): 76 to 77 s each on 16 vCPUs (Intel Xeon).", "CCSD(T) of a molecule or a capped cluster in a triple-zeta basis, with MP2 in a quadruple-zeta one, in PySCF, 2 runs (27 atoms): 1,968 to 2,014 s each on 32 vCPUs (AMD EPYC, Intel Xeon)."]}